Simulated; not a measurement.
{"series": "C on the Si site of amorphous SiO₂ in a stack of SiO₂ on the polar faces of 4H-SiC, by its depth at interface 1, the Si face, (0001), of 4H-SiC under SiO₂", "what_changes": "its depth, and with it the local bonds and strain, and the potential of any built-in field, which in a glass is an accident of this small cell", "about": "These values are gathered from the members' own records, and the series may have further members that aren't given here. A pair of members is compared in the methods that have both. The methods disagree on it if two put it in opposite orders, each by more than any stated margin, and it's otherwise too close to tell if one is within that margin. Signs are counted likewise. A percentage is null where the mean size is within the margin. Agreement between methods doesn't show that they're right.", "quantities": [{"quantity": "the formation energy of charge 0, in eV, with atoms exchanged with their elements", "methods_and_checks": ["Plane-wave PAW DFT, with waves that fade out about a cutoff of 510 eV and end at 561, the one k-point (¼, ¼, ¼) and 0.01 eV of Gaussian smearing. The meta-GGA r²SCAN and the screened hybrid HSE06 each relaxed all the atoms, at a fixed lattice. Each cell is a periodic stack of 200 to 350 atoms or so, and a charge's images are corrected for in a model of layered dielectrics. Each charge has the lowest form that a search found near that site with the charge kept at the defect. Where a level lies outside the stack's gap, one of its charges is only metastable, and may lie several eV over a form that gives its carrier to the bands. A layer's band edges are calculated apart, in the same functional on a k-mesh, and lined up by the potential at its inner atoms. They are the bulk material's, and lack a thin layer's confinement, though a monolayer's are those of the lone sheet. A crystal's have r²SCAN's shift from spin–orbit coupling, which nothing else has, and a glass's lie in the tails of its bands. Against 10 measured levels of dangling bonds at Si and SiC under SiO₂, HSE06 was 0.58 eV off on average (28% of the gap). That failed our check, as it did no better between like cases than predicting no change. On Si its +1/0 levels were on average 0.31 eV too low (28%), and its 0/−1 levels 0.13 eV too high (12%). On SiC those of a C adatom over a second-layer C, which may not be the measured centre, were 2.01 eV too high (62%). On the hollow site, which was tried afterwards, its +1/0 level was 0.43 eV too low (13%), and its 0/−1 level 0.92 eV too high (28%). Against 46 measured levels of main-group defects in bulk crystals, placed in the middle of such stacks' channels, HSE06 gave a value for 43, and was 0.13 eV off on average (7% of the gap). That missed our marks, but beat predicting no change between like cases. Against 24 measured levels of transition metals placed likewise, HSE06 was 0.18 eV off on average (13% of the gap). That passed our check. Against 9 measured levels in insulators, which are less surely assigned, HSE06 gave a value for 7, and was 0.54 eV off on average (8% of the insulator's calculated gap), mostly too low. That missed our marks, but beat predicting no change between like cases. Against 36 measured valence offsets at insulators, HSE06 was 0.73 eV off on average (36% of their size), mostly too low. That missed our marks, but beat predicting no change between like cases. HSE06's isotropic hyperfine couplings were a median of 22% from 9 measured ones. That missed our marks, but beat predicting no change between like cases."], "members": [{"member": "1.3 Å into the amorphous SiO₂ from interface 1, the Si face, (0001), of 4H-SiC under SiO₂ (at Si194, which was bonded to four O)", "HSE06": 6.04, "HISS": 6.4, "r²SCAN": 6.37}, {"member": "1.7 Å into the amorphous SiO₂ from interface 1, the Si face, (0001), of 4H-SiC under SiO₂ (at Si205, which was bonded to four O)", "HSE06": 5.79, "HISS": 6.12, "r²SCAN": 6.14}, {"member": "2.1 Å into the amorphous SiO₂ from interface 1, the Si face, (0001), of 4H-SiC under SiO₂ (at Si215, which was bonded to four O)", "note": "In HSE06 these atoms have left their sites in the clean stack, by up to 2.0 Å: in charge 0, O190 and O232. The energies and levels of such a charge include that rearrangement.", "HSE06": 6.54, "HISS": 7.03, "r²SCAN": 6.72}, {"member": "4.9 Å into the amorphous SiO₂ from interface 1, the Si face, (0001), of 4H-SiC under SiO₂ (at Si193, which was bonded to four O)", "HSE06": 6.89, "HISS": 7.36, "r²SCAN": 7.19}], "agreement": {"margin": 0.05, "all methods": {"on_each_member's_sign": {"agree": 4, "disagree": 0}, "on_each_pair's_order": {"agree": 6, "disagree": 0}}, "HISS against HSE06": {"on_each_member's_sign": {"agree": 4, "disagree": 0}, "on_each_pair's_order": {"agree": 6, "disagree": 0}, "mean_difference": 0.413, "mean_absolute_difference_as_percent_of_the_mean_size": 6.5, "mean_absolute_difference_in_changes_between_members_as_percent_of_their_mean_size": 15.5}, "r²SCAN against HSE06": {"on_each_member's_sign": {"agree": 4, "disagree": 0}, "on_each_pair's_order": {"agree": 6, "disagree": 0}, "mean_difference": 0.29, "mean_absolute_difference_as_percent_of_the_mean_size": 4.6, "mean_absolute_difference_in_changes_between_members_as_percent_of_their_mean_size": 14.2}}}]}